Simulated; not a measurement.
{"formula": "Y2CoCu3Ga4", "space_group": "P-4m2", "property": "electric field gradients and quadrupole couplings", "method": {"name": "r²SCAN", "program": "dft", "known_error": "In our tests on 74 crystals, none a known magnet or with a U, 83 quadrupole couplings lay typically 10% from the measured ones, but small ones can be far off, and in four salts with nearly degenerate d orbitals Fe's Mössbauer splittings were mostly 1.6 to 3 times too large."}, "notes": ["The gradients are for atoms at rest. Vzz is the tensor's principal value of largest size. A coupling is the size of eQVzz/h, for the isotope's tabulated quadrupole moment Q (Stone, IAEA, INDC(NDS)-0833, 2021). A site's number counts its element's sites in the structure's order.", "The gradients are those of the magnetic state, whose order, uneven filling of the orbitals or slight distortion can give a site a gradient or an asymmetry that the structure's symmetry forbids. Where it makes a site's atoms differ, the largest is given. An NQR line leaves out the hyperfine field of that order, which would split it.", "The remaining notes are on the crystal's structure and ground state.", "r²SCAN puts the magnetic metals Cr, Fe and Co too low in energy beside many of their compounds, so one that has been made can seem unstable, most of all where that element is among its competing phases.", "r²SCAN can give a metal moments that are too large, or that the real one lacks, and can choose the wrong order."], "caution": "Some of these results are doubtful; see the notes after them.", "values": {"sites": {"Y": {"Vzz_1e21_V_per_m2": 2.1, "asymmetry": 0.72}, "Co": {"Vzz_1e21_V_per_m2": -0.75, "asymmetry": 0.0, "isotope": "59Co", "quadrupole_coupling_size_MHz": 7.63, "highest_NQR_line_MHz": 1.64}, "Cu1": {"Vzz_1e21_V_per_m2": 1.4, "asymmetry": 0.0, "Vzz_axis": "along c", "isotope": "63Cu", "quadrupole_coupling_size_MHz": 7.47, "highest_NQR_line_MHz": 3.73}, "Cu2": {"Vzz_1e21_V_per_m2": 0.06, "asymmetry": 0.51, "Vzz_axis": "at right angles to c", "isotope": "63Cu", "quadrupole_coupling_size_MHz": 0.309, "highest_NQR_line_MHz": 0.161}, "Ga1": {"Vzz_1e21_V_per_m2": -4.37, "asymmetry": 0.0, "isotope": "69Ga", "quadrupole_coupling_size_MHz": 18.1, "highest_NQR_line_MHz": 9.04}, "Ga2": {"Vzz_1e21_V_per_m2": -4.94, "asymmetry": 0.0, "isotope": "69Ga", "quadrupole_coupling_size_MHz": 20.4, "highest_NQR_line_MHz": 10.2}, "Ga3": {"Vzz_1e21_V_per_m2": -1.65, "asymmetry": 0.3, "isotope": "69Ga", "quadrupole_coupling_size_MHz": 6.83, "highest_NQR_line_MHz": 3.47}}}, "structure": {"cell": {"a": 4.081, "c": 10.025}, "sites": [["Y", "2g", 0, 0.5, 0.243], ["Co", "1a", 0, 0, 0], ["Cu", "1b", 0.5, 0.5, 0], ["Cu", "2g", 0, 0.5, 0.6359], ["Ga", "1c", 0.5, 0.5, 0.5], ["Ga", "1d", 0, 0, 0.5], ["Ga", "2g", 0, 0.5, 0.8736]], "relaxed_in": "r²SCAN", "starting_structure": "a calculated one from the Alexandria database"}, "ground_state": {"method": "r²SCAN", "program": "dft", "energy_above_hull_meV_per_atom": 19, "magnetic_order": "antiferromagnetic"}, "notes_on_the_results": {"notes": ["At Cu2, a coarser mesh of k-points changes the gradient by 53%.", "By Löwdin's projections, Cu1's d orbitals hold 9.68 electrons, and dxy + dx²−y² − (dxz + dyz)/2 − dz² is −0.01, with z along the axis of Vzz; Cu2's d orbitals hold 9.69 electrons, and dxy + dx²−y² − (dxz + dyz)/2 − dz² is 0.00, with z along the axis of Vzz. These counts move charge from anions to cations, so they compare only between sites with like neighbours, and to about 0.03 electron. A positive imbalance makes Vzz more positive, but uneven p orbitals, which aren't counted, often outweigh it.", "At Y, Co, Ga1, Ga2 and Ga3, a coarser mesh of k-points may change the gradient by up to a quarter, or by 0.04 × 10²¹ V/m² where it is small."]}, "run_times": {"this_property": ["r²SCAN single point with electric field gradients, 2 runs (20 atoms, spin-polarised): 2.5 min (294 k-points) and 3.2 min (576 k-points) on 16 vCPUs (AMD EPYC).", "r²SCAN single point (20 atoms, 294 k-points, spin-polarised): 2.2 min on 16 vCPUs (AMD EPYC).", "Together these used 2.1 vCPU-hours."]}}